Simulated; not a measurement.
{"formula": "BaCa4Pd5", "space_group": "P4/mmm", "property": "relaxed structure and formation energy", "method": {"name": "r²SCAN", "program": "dft", "known_error": "On alloys and other crystals with few anions or none in our tests, it missed measured formation enthalpies by 0.05 eV per atom and volumes by 1.5% on average. Its competing phases and elements may have used any of our builds. Put on one zero, their energies agreed within 0.13 meV per atom in nine of ten, but about one magnetic run in fifty ended in another state."}, "notes": ["A learned potential took the relaxation's first steps, and DFT finished it. No distortion of lower symmetry was looked for, except any that an order of spins or orbitals brings, so the crystal may be unstable against one.", "The hull is built from a list of measured and predicted phases of these elements, in the same method. Most of those were relaxed by a learned potential and then loosely by DFT, which in a few left the potential's cell as it was.", "In our tests the cohesive energies of 22 transition metals missed by 0.4 eV per atom on average, and a compound carries its elements' errors in proportion.", "The states at the Fermi level are averaged over about 0.1 eV.", "A label such as Ca1 counts that element's sites, in the structure's order.", "The formation energy is relative to bcc Ba, fcc Ca and fcc Pd (ferromagnetic in r²SCAN, unlike the real metal; the moments lower that metal by about 10 meV per Pd atom).", "Our list of phases has no other structure of this formula, so none was compared."], "values": {"formation_energy_eV_per_atom": -0.615, "energy_above_hull_meV_per_atom": 39, "cohesive_energy_eV_per_atom": 3.7, "band_gap_eV": 0.0, "states_at_fermi_level_per_eV_per_atom": 0.28, "unenhanced_sommerfeld_coefficient_mJ_per_K2_per_mol_of_atoms": 0.67, "density_g_per_cm3": 6.04, "volume_Å3_per_atom": 22.83, "magnetic_order": "none", "dimensions_of_bonding": 3, "is_polar": false, "nearest_neighbours_Å": {"Ca–Pd": 2.97, "Ba–Pd": 3.36}, "neighbours": {"Ba": "8 Pd at 3.36 Å, 4 Ba at 3.57 Å and 2 Ca at 3.77 Å", "Ca1": "8 Pd (4 at 2.97 and 4 at 3.06 Å), 5 Ca (1 at 3.44 and 4 at 3.57 Å) and 1 Ba at 3.77 Å", "Ca2": "8 Pd (4 at 3.05 and 4 at 3.06 Å) and 6 Ca (2 at 3.44 and 4 at 3.57 Å)", "Pd1": "8 Ca at 3.06 Å and 6 Pd (2 at 3.44 and 4 at 3.57 Å)", "Pd2": "4 Ca at 2.97 Å, 5 Pd (1 at 3.28 and 4 at 3.57 Å) and 4 Ba at 3.36 Å", "Pd3": "8 Ca (4 at 3.05 and 4 at 3.06 Å) and 6 Pd (1 at 3.28, 1 at 3.44 and 4 at 3.57 Å)"}, "lowest_mixture_of_other_formulas": [{"formula": "CaPd", "space_group": "Cmcm", "share_of_atoms": 0.8, "formation_energy_eV_per_atom": -0.67, "structure_is_by_analogy": true}, {"formula": "BaPd", "space_group": "P6_3/mmc", "share_of_atoms": 0.2, "formation_energy_eV_per_atom": -0.589, "structure_is_from": "the Materials Project"}], "energy_above_that_mixture_meV_per_atom": 39}, "structure": {"cell": {"a": 3.575, "c": 17.864}, "sites": [["Ba", "1a", 0, 0, 0], ["Ca", "2g", 0, 0, 0.211], ["Ca", "2g", 0, 0, 0.4036], ["Pd", "1d", 0.5, 0.5, 0.5], ["Pd", "2h", 0.5, 0.5, 0.1239], ["Pd", "2h", 0.5, 0.5, 0.3077]], "relaxed_in": "r²SCAN", "before_relaxation": {"source": "a calculated one from the Alexandria database", "space_group": "P4/mmm", "cell": {"a": 3.618, "c": 17.931}, "sites": [["Ba", "1a", 0, 0, 0], ["Ca", "2g", 0, 0, 0.2115], ["Ca", "2g", 0, 0, 0.4038], ["Pd", "1d", 0.5, 0.5, 0.5], ["Pd", "2h", 0.5, 0.5, 0.1244], ["Pd", "2h", 0.5, 0.5, 0.3082]]}}, "notes_on_the_results": {"notes": ["The relaxed crystal is itself among the listed phases, one from Alexandria.", "No lower state came from starting with parallel spins.", "It has no gap, as the valence and conduction bands overlap, by at least 0.66 eV."]}, "run_times": {"relaxation_and_ground_state": ["The learned potential PET-MAD, first guess at the structure, which DFT may not use (10 atoms): 11 s on 4 vCPUs (Intel Xeon).", "r²SCAN single point, 5 runs (10 atoms): from 10 s (144 k-points, light settings) to 20 s (392 k-points) on 4 vCPUs (AMD EPYC), summing to 74 s.", "r²SCAN relaxation (10 atoms, 256 k-points, 4 steps): 11 s on 16 vCPUs (AMD EPYC).", "r²SCAN single point with band energies, 2 runs (10 atoms, 256 k-points): 14 s (bands at 124 k-points) and 16 s (bands at 306 k-points) on 16 vCPUs (AMD EPYC).", "r²SCAN single point with band energies, 2 runs (10 atoms, 256 k-points): 14 s (bands at 14 k-points) and 32 s (bands at 46 k-points) on 4 vCPUs.", "Together these used 20 vCPU-minutes."]}}